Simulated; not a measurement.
{"formula": "K2Na(NH2)3", "space_group": "P4_2/m", "property": "surface energy and band edges", "of": {"face": "(0 0 1)", "terminations": ["half a plane of K, with 2 H at 0.37 Å beneath it as cut", "half a plane of K, with 2 H at 0.37 Å beneath it as cut"]}, "method": {"name": "r²SCAN on a slab, with HSE06 for the band edges that are marked so", "program": "dft", "known_error": "In our tests on ten faces, ionisation energies were on average 0.4 eV off in HSE06 and 0.8 in r²SCAN, and up to 1.1 and 1.7 too low (MgO), and seven faces' affinities 0.3 and 0.4 eV off on average, and up to 0.9 and 1.2; the surface energy is untested."}, "notes": ["The band edges are the crystal's own, and leave out the face's states in the gap, which either side may hold.", "The cut leaves half of one plane on each side, and a face that ends in a whole plane can have very different values.", "The slab's two sides end in the same planes, but their atoms may lie differently, so its energy and stress are their means, and any pair of numbers has one for each.", "The slab is bare and stoichiometric. A learned potential (PET-OMat) chose its cut and starting positions, from which r²SCAN relaxed it, with its middle held. A reconstruction may have been missed.", "The remaining notes are on the crystal's structure and ground state.", "The gap in r²SCAN is typically 20 to 30% too narrow, by our tests."], "caution": "Some of these results are doubtful; see the notes after them.", "values": {"mean_surface_energy_J_per_m2": 0.25, "ionisation_energy_eV": [3.98, 3.89], "electron_affinity_eV": [1.37, 1.28], "ionisation_energy_hse06_eV": [4.62, 4.54], "electron_affinity_hse06_eV": [1.11, 1.02], "filled_surface_states_above_valence_top_eV": 0.47, "mean_tensile_surface_stress_averaged_over_directions_N_per_m": 0.0, "outer_atoms_move_out_from_slab_middle_A": [{"K": -0.46}, {"K": -0.41}]}, "structure": {"cell": {"a": 6.995, "c": 12.298}, "sites": [["K", "2a", 0, 0, 0], ["K", "2f", 0.5, 0.5, 0.25], ["K", "4i", 0, 0.5, 0.152], ["Na", "4j", 0.3647, 0.3287, 0], ["N", "4j", 0.2749, 0.6599, 0], ["N", "8k", 0.1894, 0.7324, 0.3356], ["H", "8k", 0.0611, 0.668, 0.3521], ["H", "8k", 0.1512, 0.8344, 0.2802], ["H", "8k", 0.2501, 0.2927, 0.4351]], "relaxed_in": "r²SCAN", "starting_structure": "a measured one from the Crystallography Open Database", "slab": {"atoms": 192, "thickness_A": 24.6, "surface_cell": {"a": 7.0, "b": 13.99, "gamma": 90.0}}}, "ground_state": {"method": "r²SCAN", "program": "dft", "energy_above_hull_meV_per_atom": 0, "magnetic_order": "none"}, "notes_on_the_results": {"notes": ["Relaxing moves H atoms by up to 1.1 Å, so the values are of a face that has rearranged, and may no longer end as it was cut.", "The cut breaks 4.1 K–N (2.91 Å) bonds per nm², besides 12.3 K–N (3.08 to 3.63 Å) contacts, for the two new faces together.", "Another cut of this face, which the learned potential puts about as low or lower, wasn't calculated to the end or failed a check."]}, "run_times": {"this_property": ["The learned potential PET-OMat, first guess at the structure, which DFT may not use (48 atoms): 16 s on 4 vCPUs (Intel Xeon).", "The learned potential PET-OMat, screening and relaxations of candidate slabs, 5 runs: from 5.3 min (at most 128 atoms, 1 face) to 30 min (at most 200 atoms, 10 faces) on 16 vCPUs (AMD EPYC), summing to 58 min.", "r²SCAN relaxation in a fixed cell, 10 runs (cell with vacuum): from 41 s (96 atoms, 6 k-points, 7 steps) to 2.7 min (240 atoms, 4 k-points, 6 steps) on 16 vCPUs (AMD EPYC), summing to 14 min.", "r²SCAN single point, 26 runs: from 11 s (96 atoms, 2 k-points, cell with vacuum) to 4.1 min (144 atoms, 32 k-points, cell with vacuum) on 16 vCPUs (AMD EPYC), summing to 21 min.", "r²SCAN single point, 3 runs (48 atoms): from 15 s (18 k-points) to 22 s (24 k-points) on 4 vCPUs (AMD EPYC), summing to 55 s.", "r²SCAN single point with band energies, 5 runs (6 k-points, cell with vacuum): from 65 s (144 atoms, bands at 17 k-points) to 3.8 min (240 atoms, bands at 14 k-points) on 16 vCPUs (AMD EPYC), summing to 10 min.", "r²SCAN single point with band energies, 2 runs (48 atoms, 18 k-points, bands at 1 k-point): 15 s each on 4 vCPUs (AMD EPYC).", "HSE06 single point with band energies (48 atoms, 18 k-points, bands at 1 k-point): 23 s on 16 vCPUs (AMD EPYC).", "HSE06 single point, 5 runs (2 k-points, cell with vacuum): from 36 s (96 atoms) to 2.2 min (144 atoms) on 16 vCPUs (AMD EPYC), summing to 5.0 min.", "Together these used 29 vCPU-hours.", "These runs were for 7 cuts of its faces together."]}}